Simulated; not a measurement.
{"formula": "Pb3CdF8", "space_group": "Pm-3m", "property": "band gap", "method": {"name": "HSE06, without phonons or spin–orbit coupling, but for the values that name the coupling", "program": "dft", "known_error": "In our tests on ten halides of Tl or Pb, HSE06 without spin–orbit coupling missed the measured gap by 0.3 eV on average, either way."}, "notes": ["The change that spin–orbit coupling makes to the gap is from HSE06 made self-consistent with it.", "In our tests on five halides of Tl or Pb, HSE06's gap with the coupling was 0.4 to 1.0 eV narrower than the measured one."], "structure": {"cell": {"a": 5.782}, "sites": [["Pb", "3c", 0, 0.5, 0.5], ["Cd", "1a", 0, 0, 0], ["F", "8g", 0.2386, 0.2386, 0.2386]], "relaxed_in": "r²SCAN", "starting_structure": "a calculated one from the Alexandria database"}, "values": {"band_gap_eV": 5.64, "gap_type": "direct", "valence_top_at": "R", "conduction_bottom_at": "R", "least_direct_gap_eV": 5.64, "band_gap_with_spin_orbit_eV": 5.37, "least_direct_gap_with_spin_orbit_eV": 5.37}, "ground_state": {"method": "r²SCAN", "program": "dft", "energy_above_hull_meV_per_atom": 14, "band_gap_eV": 4.68, "band_gap_with_spin_orbit_eV": 4.43, "magnetic_order": "none"}, "run_times": {"this_property": ["HSE06 single point (12 atoms, 32 k-points): 9 s on 16 vCPUs (Intel Xeon).", "HSE06 single point with band energies (12 atoms, 3×3×3 k-mesh, bands at 1 k-point): 8 s on 16 vCPUs (Intel Xeon).", "HSE06+SOC single point with band energies (12 atoms, 3×3×3 k-mesh, bands at 1 k-point): 38 s on 16 vCPUs (Intel Xeon).", "Together these used 15 vCPU-minutes."]}}